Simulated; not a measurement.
{"formula": "Na4UO5", "space_group": "I4/m", "property": "refractive index and optical absorption", "method": {"name": "r²SCAN with spin–orbit coupling, by independent particles, with the shift that would give HSE06's gap without the coupling, and without excitons, local fields or phonons", "program": "dft", "known_error": "In our tests it missed 15 measured gaps of compounds of Tl, Pb or Bi by 0.4 eV on average, mostly too low, and eight refractive indices were 4% too high."}, "notes": ["Each transition is smeared by 0.1 eV, which limits how well an onset is placed.", "The remaining notes are on the crystal's structure and ground state.", "Where empty 5f levels set the gap, that in r²SCAN can be far narrower than a hybrid functional's, and we haven't tested it against measurement.", "With spin–orbit coupling a gap in r²SCAN is usually too narrow, so it needn't be nearer the real one than the gap without."], "caution": "Some of these results are doubtful; see the notes after them.", "values": {"refractive_index_at_long_wavelengths": 1.81, "electronic_permittivity": 3.26, "refractive_index_at_589_nm": 1.84, "refractive_index_at_589_nm_by_polarisation": {"across c": 1.87, "along c": 1.8}, "birefringence_at_long_wavelengths": 0.073, "birefringence_at_589_nm": 0.069, "abbe_number": 30, "onset_of_direct_absorption_at_1_per_μm_eV": 3.94, "onset_above_band_gap_eV": 0.17, "onset_of_direct_absorption_at_10_per_μm_eV": 5.01, "direct_absorption_at_589_nm_per_μm": 0, "efficiency_of_an_ideal_solar_cell_0.5_μm_thick_by_direct_absorption_percent": 0.1}, "structure": {"cell": {"a": 7.487, "c": 4.633}, "sites": [["Na", "8h", 0.1953, 0.4045, 0], ["U", "2a", 0, 0, 0], ["O", "2b", 0, 0, 0.5], ["O", "8h", 0.0795, 0.7418, 0]], "relaxed_in": "r²SCAN", "starting_structure": "a calculated one from the Materials Project"}, "ground_state": {"method": "r²SCAN", "program": "dft", "energy_above_hull_meV_per_atom": 0, "magnetic_order": "none"}, "notes_on_the_results": {"notes": ["Every transition is moved up by 1.72 eV, which without the coupling would make the least direct gap 4.16 eV, as in HSE06. The coupling narrows r²SCAN's least direct gap by 0.30 eV, to 2.15 eV, which the shift makes 3.87 eV. It narrows r²SCAN's band gap by 0.32 eV, and the same change turns the 4.10 eV in HSE06 into 3.78 eV.", "Some polarisation reaches 1 per μm at 3.89 eV, and at 4.03 eV all of them do, a spread of 0.14 eV. By axis, it is first reached at 4.03 eV across c and 3.89 eV along c.", "Up to 11 eV, the mean ε₂, smoothed, has 6 peaks, of which the lowest in energy and the most prominent are 1.5 at 5.2 eV, 2.2 at 5.7 eV, 3.4 at 7.4 eV and 5.7 at 8.6 eV.", "Without the coupling, by the same functional and shift, absorption would reach 1 per μm at 4.76 eV, which is 0.66 eV above its band gap of 4.10 eV; the spread between polarisations would be 0.33 eV; the index at 589 nm would be 1.85; the Abbe number would be 30.5; a film's efficiency would be 0.0%.", "With an empty 5f shell, the real absorption can begin far under HSE06's gap. UO₃'s begins about 1 eV under it (Wei et al., Chem. Sci. 16, 6744, 2025), and uranyl salts absorb from 2.5 eV (Skrodzki et al., Sci. Rep. 8, 11629, 2018), though our HSE06 gives UO₂F₂ a gap of 5.0 eV. r²SCAN misplaces the f levels of uranium, so the transitions from or to them are unreliable.", "The remaining notes are on the crystal's structure and ground state.", "An estimate puts this formula's other structure higher. It rests on a stored DFT result in the DFT code's r²SCAN."]}, "run_times": {"this_property": ["r²SCAN single point (10 atoms, 81 k-points): 8 s on 4 vCPUs (Intel Xeon).", "HSE06 single point with band energies (10 atoms, 81 k-points, bands at 5 k-points): 34 s on 16 vCPUs (AMD EPYC).", "r²SCAN+SOC single point with band energies (10 atoms, 81 k-points, with a search for the band edges over many further k-points): 37 s on 16 vCPUs (AMD EPYC).", "r²SCAN+SOC single point with independent-particle optics (10 atoms, 192 k-points, 12,288-point k-mesh for the optics, 84 empty bands): 25 min on 32 vCPUs (Intel Xeon).", "r²SCAN single point with independent-particle optics (10 atoms, 192 k-points, 12,288-point k-mesh for the optics, 42 empty bands): 1.9 min on 16 vCPUs (AMD EPYC).", "r²SCAN single point with independent-particle optics (10 atoms, 160 k-points, 42 empty bands): 6.4 min on 4 vCPUs (Intel Xeon).", "Together these used 15 vCPU-hours."]}}